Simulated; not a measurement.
{"formula": "La2ZrS5", "space_group": "Pnma", "property": "relaxed structure and ground state", "method": {"name": "PBE", "program": "dft", "in_general": "The crystal is relaxed with density functional theory in a plane-wave PAW code, using PBE, a GGA functional, with spin. DFT starts from a learned potential's guess (PET-MAD or PET-OMat) where that lies near the starting structure, and from the starting structure too where the guess goes far. A few collinear magnetic orders are tried wherever a moment survives, and the relaxation keeps the starting symmetry unless such an order lowers it. All this is at 0 K, for perfectly ordered crystals, without zero-point energy, spin–orbit coupling, a Hubbard U or long-range dispersion forces."}, "structure": {"cell": {"a": 11.581, "b": 8.227, "c": 7.441}, "sites": [["La", "8d", 0.1725, 0.001, 0.0536], ["Zr", "4c", 0.0098, 0.25, 0.5737], ["S", "4c", 0.0047, 0.25, 0.9418], ["S", "4c", 0.1905, 0.25, 0.3574], ["S", "4c", 0.2929, 0.25, 0.8371], ["S", "8d", 0.0757, 0.5342, 0.6746]], "relaxed_in": "PBE", "starting_structure": "a measured one from the Crystallography Open Database", "before_relaxation": {"space_group": "Pnma", "cell": {"a": 11.478, "b": 8.201, "c": 7.38}, "sites": [["La", "8d", 0.1712, 0.0018, 0.0584], ["Zr", "4c", 0.01, 0.25, 0.5709], ["S", "4c", 0.0044, 0.25, 0.9423], ["S", "4c", 0.1931, 0.25, 0.3594], ["S", "4c", 0.2915, 0.25, 0.84], ["S", "8d", 0.0736, 0.5347, 0.6777]]}}, "values": {"volume_Å3_per_atom": 22.16, "density_g_per_cm3": 4.96, "formation_energy_eV_per_atom": -2.006, "band_gap_eV": 1.1, "least_direct_gap_eV": 1.1, "magnetic_order": "none"}, "measured": ["Measured at 100 K: a = 11.478 Å, b = 8.201 Å and c = 7.380 Å (Raw and Ibers, Acta Crystallographica E, 2011; COD 2232987). The relaxed volume is 2.0% larger. In the measured cell, the relaxed fractional coordinates put every atom within 0.04 Å of its measured place."], "notes_on_the_results": {"notes": ["Relaxed La₂ZrS₅: space group Pnma, 32 atoms in the primitive cell, 22.16 Å³ per atom, 4.96 g/cm³", "Neighbours: La has 9 S (8 at 2.91 to 3.06 and 1 at 3.52 Å). Zr has 7 S at 2.57 to 2.75 Å. S1 has 1 Zr at 2.74 Å and 4 La (2 at 2.91 and 2 at 2.94 Å). S2 has 1 Zr at 2.64 Å and 4 La (2 at 2.99 and 2 at 3.06 Å). S3 has 1 Zr at 2.60 Å and 4 La (2 at 2.96 and 2 at 2.98 Å). S4 has 2 Zr at 2.57 and 2.75 Å (107° apart) and 3 La (1 at 3.05, 1 at 3.06 and 1 at 3.52 Å).", "Formation energy: −2.006 eV per atom, from double hcp La (space group P6_3/mmc), hcp Zr (space group P6_3/mmc) and orthorhombic S₈ (space group Fddd).", "Magnetism: no moments survive from a start with parallel spins.", "Band gap (PBE): 1.10 eV, direct, at Γ."]}, "run_times": {"this_calculation": ["The learned potential PET-MAD, first guess at the structure, which DFT may not use (32 atoms): 15 s on 4 vCPUs (AMD EPYC).", "PBE single point (32 atoms, 18 k-points, spin-polarised): 58 s on 4 vCPUs (AMD EPYC).", "PBE single point (32 atoms, 72 k-points): 12 s on 16 vCPUs (AMD EPYC).", "PBE relaxation (32 atoms, 18 k-points, 6 steps): 13 s on 16 vCPUs (AMD EPYC).", "PBE single point with band energies (32 atoms, 18 k-points, bands at 60 k-points): 45 s on 16 vCPUs (AMD EPYC).", "PBE single point with band energies (32 atoms, 18 k-points, bands at 5 k-points): 23 s on 4 vCPUs (AMD EPYC).", "Together these used 25 vCPU-minutes."]}}